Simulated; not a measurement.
{"formula": "CaNi4Bi12", "space_group": "Im-3", "property": "electric field gradients and quadrupole couplings", "method": {"name": "r²SCAN+rVV10", "program": "our DFT code", "known_error": "In our tests on 74 crystals, 83 quadrupole couplings of various elements lay typically 10% from the measured ones, and within 25% four times in five, though small ones can be far off."}, "notes": ["The gradients are for atoms at rest. Vzz is the tensor's principal value of largest size. A coupling is the size of eQVzz/h, for the isotope's tabulated quadrupole moment Q (Stone, IAEA, INDC(NDS)-0833, 2021, and for Bi arXiv:2503.19488). The gradients are calculated with harder PAW data than usual, which can change the gradients at elements other than Bi by about a tenth.", "Spin–orbit coupling is left out, which can move the gradients at and beside Bi. In our tests it moved some heavy elements' by next to nothing, and Bi's in Bi₂Se₃ by over half.", "The gradient at Ni is less sure than the known error says. In our repeats of gradients over 0.3 × 10²¹ V/m² that passed our other checks, our DFT code's and VASP's sizes differed by over a quarter at 17 of 48 sites of Ni and 12 of 44 of Ir, against 4% of all others."], "caution": "Some of these results are doubtful; see the notes after them.", "structure": {"cell": {"a": 9.607}, "sites": [["Ca", "2a", 0, 0, 0], ["Ni", "8c", 0.25, 0.25, 0.25], ["Bi", "24g", 0, 0.1634, 0.3306]], "relaxed_in": "r²SCAN+rVV10", "starting_structure": "a calculated one from the Alexandria database"}, "values": {"sites": {"Ca": {"Vzz_1e21_V_per_m2": 0.0}, "Ni": {"Vzz_1e21_V_per_m2": -0.61, "asymmetry": 0.0, "isotope": "61Ni", "quadrupole_coupling_size_MHz": 2.41, "highest_NQR_line_MHz": 1.2}, "Bi": {"Vzz_1e21_V_per_m2": -22.5, "asymmetry": 0.4, "Vzz_axis": "along ⟨100⟩", "isotope": "209Bi", "quadrupole_coupling_size_MHz": 229, "highest_NQR_line_MHz": 37.7}}}, "ground_state": {"method": "r²SCAN+rVV10", "program": "our DFT code", "energy_above_hull_meV_per_atom": 17, "magnetic_order": "none"}, "notes_on_the_results": {"notes": ["By Löwdin's projections, Bi's p orbital along the axis of Vzz holds 1.14 electrons, and the two across it 1.06 each on average. These counts move charge from anions to cations, so they compare only between sites with like neighbours, and to about 0.03 electron. In our tests an imbalance of under 0.2 electron followed the gradient poorly.", "At Ni, a coarser mesh of k-points may change the gradient by up to a quarter, or by 0.04 × 10²¹ V/m² where it is small."]}, "run_times": {"this_property": ["Our DFT code, r²SCAN+rVV10 single point with electric field gradients, 2 runs (17 atoms, 800 eV cutoff): 40 s (6×6×6 k-mesh) and 82 s (8×8×8 k-mesh) on 16 vCPUs (Intel Xeon).", "Our DFT code, r²SCAN+rVV10 single point (17 atoms, 6×6×6 k-mesh): 11 s on 16 vCPUs (AMD EPYC).", "Together these used 35 vCPU-minutes."]}}